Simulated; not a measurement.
{"formula": "In4IBr3", "space_group": "Cmmm", "property": "refractive index and optical absorption", "method": {"name": "r²SCAN+rVV10 by independent particles, moved to HSE06's gap, without excitons, local fields, phonons or spin–orbit coupling", "program": "dft", "known_error": "In our tests on 54 crystals with direct gaps over 1.2 eV, it missed the refractive index measured below the gap by 3% on average, while Abbe numbers were about a quarter too high, and absorption near the edge was often only half the measured."}, "notes": ["If p, d or f levels of I form a band edge, spin–orbit coupling mixes them, which can brighten a weak or forbidden transition, though not one that parity forbids, and can shrink the spread between polarisations.", "The onsets share the error of HSE06's gap. In our tests on 31 oxides and halides of Zn, Cd, Ga, In, Ge, Sn or Sb, HSE06's gap was nearly always narrower than the measured one, by 0.55 eV on average."], "caution": "Some of these results are doubtful; see the notes after them.", "values": {"refractive_index_at_long_wavelengths": 2.55, "electronic_permittivity": 6.51, "refractive_index_at_589_nm": 2.89, "refractive_index_at_589_nm_by_polarisation": {"along a": 2.88, "along b": 2.88, "along c": 2.9}, "birefringence_at_long_wavelengths": 0.008, "birefringence_at_589_nm": 0.014, "abbe_number": null, "onset_of_direct_absorption_at_1_per_μm_eV": 1.58, "onset_above_band_gap_eV": 0.2, "onset_of_direct_absorption_at_10_per_μm_eV": 2.62, "direct_absorption_at_589_nm_per_μm": 4.9, "efficiency_of_an_ideal_solar_cell_0.5_μm_thick_by_direct_absorption_percent": 26.9}, "structure": {"cell": {"a": 9.317, "b": 13.277, "c": 4.724}, "sites": [["In", "4g", 0.2374, 0, 0], ["In", "4j", 0, 0.244, 0.5], ["I", "2c", 0.5, 0, 0.5], ["Br", "2d", 0, 0, 0.5], ["Br", "4e", 0.25, 0.25, 0]], "relaxed_in": "r²SCAN+rVV10", "starting_structure": "a calculated one from the Alexandria database"}, "ground_state": {"method": "r²SCAN+rVV10", "program": "dft", "energy_above_hull_meV_per_atom": 77, "magnetic_order": "none"}, "notes_on_the_results": {"notes": ["Every transition is moved up by 0.38 eV, which makes the least direct gap 1.38 eV, as in HSE06. That is also its band gap.", "The transition across r²SCAN+rVV10's least direct gap, at Γ, is weak: its Kane energy 2|p|²/m is 0.34 eV, as a mean over polarisations (0.00 along a, 1.0 along b and 0.00 along c). The first transition at that point whose mean Kane energy is 1 eV or more lies 0.25 eV higher.", "Some polarisation reaches 1 per μm at 1.49 eV, and at 1.61 eV all of them do, a spread of 0.12 eV. By axis, it is first reached at 1.60 eV along a, 1.49 eV along b and 1.61 eV along c.", "Up to 8 eV, the mean ε₂, smoothed by 0.1 eV, has a peak of 11 at 4.5 eV.", "Light of 589 nm lies above the direct gap, so the index there is the real part of a complex one, which we haven't tested and which can change fast with the wavelength. The mean index rises by 0.1588 from 656 to 486 nm, for an Abbe number of 11.9, which doesn't count, since the crystal absorbs at or near those wavelengths.", "Sunlight (AM1.5G) offers 33.6 mA/cm² above the band gap of 1.38 eV, of which a film 500 nm thick on a mirror, with no reflection at its front, absorbs 27.0. With only the radiative loss of a perfect absorber with that gap, a film's efficiency would be 26.9%.", "The remaining notes are on the crystal's structure and ground state.", "At its size, the gap in r²SCAN+rVV10 is typically 20 to 40% too narrow, by our tests, and can be under half the real one."]}, "run_times": {"this_property": ["HSE06 single point (8 atoms, 54 k-points): 13 s on 16 vCPUs (Intel Xeon).", "r²SCAN+rVV10 single point with independent-particle optics (8 atoms, 54 k-points, 95 bands, k·p interpolation between the k-points): 51 s on 4 vCPUs (Intel Xeon).", "r²SCAN+rVV10 single point with independent-particle optics (8 atoms, 54 k-points, 1 k-point for the optics, 15 empty bands): 20 s on 4 vCPUs (Intel Xeon).", "Together these used 8.2 vCPU-minutes."]}}